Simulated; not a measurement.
{"formula": "Ag2ZnAl", "space_group": "P4/mmm", "property": "electric field gradients and quadrupole couplings", "method": {"name": "r²SCAN", "program": "dft", "known_error": "In our tests on 74 crystals, 83 quadrupole couplings of various elements lay typically 10% from the measured ones, and within 25% four times in five, though small ones can be far off."}, "notes": ["The gradients are for atoms at rest. Vzz is the tensor's principal value of largest size. A coupling is the size of eQVzz/h, for the isotope's tabulated quadrupole moment Q (Stone, IAEA, INDC(NDS)-0833, 2021)."], "caution": "Some of these results are doubtful; see the notes after them.", "values": {"sites": {"Ag": {"Vzz_1e21_V_per_m2": 0.38, "asymmetry": 0.03}, "Zn": {"Vzz_1e21_V_per_m2": -0.49, "asymmetry": 0.0, "isotope": "67Zn", "quadrupole_coupling_size_MHz": 1.45, "highest_NQR_line_MHz": 0.436}, "Al": {"Vzz_1e21_V_per_m2": 0.18, "asymmetry": 0.0, "Vzz_axis": "along c", "isotope": "27Al", "quadrupole_coupling_size_MHz": 0.633, "highest_NQR_line_MHz": 0.19}}}, "structure": {"cell": {"a": 4.484, "c": 3.131}, "sites": [["Ag", "2e", 0, 0.5, 0.5], ["Zn", "1a", 0, 0, 0], ["Al", "1c", 0.5, 0.5, 0]], "relaxed_in": "r²SCAN", "starting_structure": "a calculated one from the Alexandria database"}, "ground_state": {"method": "r²SCAN", "program": "dft", "energy_above_hull_meV_per_atom": 28, "magnetic_order": "none"}, "notes_on_the_results": {"notes": ["By Löwdin's projections, Al's p orbital along the axis of Vzz holds 0.85 electrons, and the two across it 1.05 each on average. These counts move charge from anions to cations, so they compare only between sites with like neighbours, and to about 0.03 electron. In our tests an imbalance of under 0.2 electron followed the gradient poorly.", "At Ag and Zn, a coarser mesh of k-points may change the gradient by up to a quarter, or by 0.04 × 10²¹ V/m² where it is small."]}, "run_times": {"this_property": ["r²SCAN single point with electric field gradients (4 atoms, 15,552 k-points): 25 s on 16 vCPUs (Intel Xeon).", "r²SCAN single point with electric field gradients (4 atoms, 5,832 k-points): 25 s on 4 vCPUs (Intel Xeon).", "r²SCAN single point (4 atoms, 3,380 k-points): 24 s on 4 vCPUs (Intel Xeon).", "Together these used 9.9 vCPU-minutes."]}}